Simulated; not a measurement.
{"step": "Ni(Me-amd)2* + H* → Ni(Me-amd)* + HMe-amd*", "covered_by": "H*, 18 in the cell, or 11.0 a nm²", "abbreviations": {"HMe-amd": "N,N'-dimethylacetamidine, C4H10N2", "Me-amd": "N,N'-dimethylacetamidinate, C4H9N2"}, "face": "NiAl(110)", "about": "Part of a network of reactions for the thermal atomic layer deposition of NiAl on itself. The slab was cut from the crystal at rev-vdW-DF2's lattice (a = 2.881 Å), and is 6.2 Å thick, with its lowest 50% of atoms held and Al and Ni outermost. In rev-vdW-DF2 it had the lowest surface energy of 8 endings of 5 low-index faces that aren't polar, each in its smallest cell, at chemical potentials midway between those of the film's equilibria with its two neighbouring solids. In rev-vdW-DF2's tests of this slab with Cl, CO and an adatom, a finer k-mesh than the energies' moved an energy of adsorption by up to 0.02 eV (1.2%), a wider cell (where the site was the same) by 0.01 eV (1.1%), and more held layers by 0.04 eV (2.9%), where the percentages are of those energies' mean size.", "method": "Plane-wave PAW DFT in our DFT code. rev-vdW-DF2 made the structures and vibrations, from starts that learned potentials proposed, and r²SCAN+rVV10, optB88-vdW and RPBE are single points on those structures. optB88-vdW is close kin to rev-vdW-DF2, so their agreement shows little. RPBE has no dispersion, so it binds large fragments too weakly, to the slab and to each other. A star marks what is adsorbed. Energies are electronic, with no zero-point energy unless they say so. PET-MAD ran with D3 dispersion. The slab is Al56Ni56, with its lowest 56 atoms held, in a cell of 1.64 nm² by 25 Å, with a dipole correction. Its k-mesh is 2×2 shifted for structures and 3×3 for energies, which are extrapolated from a Gaussian smearing of 0.2 eV. Each energy had a search for lower electronic states. rev-vdW-DF2's also tested for a magnet, and the other methods have spin only where it found one. In a bond or a structure the slab's atoms are marked (s) and the layer's (l), and z is from the slab's highest atom under the layer alone. Atoms count as bonded within 1.22 times the sum of their covalent radii plus 0.1 Å, and hollows of different stacking aren't told apart. Wavenumbers are with the slab held still, so by the reduced mass the stretch of a bond to one of its atoms is too low, by up to about half where that atom is much the lighter. The layer is held still too, so the stretch of a heavy atom's bond to one of its light atoms can be several times too low. The layer's copies are spectators, and whatever the equation names is added to them. Every structure has that same count, which stay whole on the slab but are arranged anew, and its energy is taken against the layer alone, as its own search arranged it, which needn't be the lowest way. What is added can squeeze the spectators into the rest of a small cell, which can cost more than on a wide face at this coverage. Only a metal atom that is added, bare or in a complex, may bond to spectators, and not if one of its ligands is their like. Any other bond to one counts as another species, and so as another step. Whether such a layer would form, or last at a process's temperature, isn't tested here. Each reactant and product is at its lowest found, in a cell of its own with the whole layer. But Ni(Me-amd)2* was sought by landing the free molecule, so a lower form may lie behind a barrier. A path may pass through such a form, and the values still count from the given one.", "the_layer_alone_in_rev-vdW-DF2": {"copies_by_their_bonds": {"H to 1 Al and 2 Ni": 13, "H to 1 Al and 1 Ni": 3, "H to 2 Al and 1 Ni": 2}}, "search": "The learned potential PET-MAD began 64 scans, tried tops in 96 further arrangements of the spectators, and refined the lowest. Another search began from a low pose of Ni(Me-amd)2* that DFT had relaxed. DFT tried only the lowest few paths, and a lower one may exist. Moves between sites, of the spectators too, are taken to be faster than the step.", "known_errors": ["Against 15 barriers of small molecules on Ru, Rh, Ir and NiAl, derived from measurements (three are those of functionals that match molecular beams, one of them RPBE), the mean absolute error was 0.41 eV (46% of the mean size) in rev-vdW-DF2, 0.50 (55%) in r²SCAN+rVV10, 0.35 (39%) in optB88-vdW and 0.16 (18%) in RPBE. On average rev-vdW-DF2 put the 7 from the gas 0.56 eV (77%) too low, the 5 splittings on the surface 0.29 eV (31%) too low and the 3 recombinations 0.28 eV (22%) too high. In rev-vdW-DF2, 29 differences between them of over 0.2 eV (0.87 on average) were 58% off, and 86% had the right sign. So rev-vdW-DF2 missed our pass mark (0.2 eV and 25%, with differences under 50% off and 85% right in sign). RPBE met it. Trends between faces are barely tested. No measured case had a halogen, a precursor or a large ligand, or was on Mo or a silicide.", "In all 26 whole reactions that were checked against tabulated enthalpies (of metal halides, carbonyls and RuO₄), all four methods put the way from the gaseous precursor to the film too far uphill, by a mean 1.6 to 1.9 eV a molecule (47% to 57% of the mean size). Their spread doesn't show this error, and how it's shared among the steps is unknown.", "That check is of clean faces. Among spectators only two values were checked, water's binding among O on Ru and CO's barrier to burning among O on Rh (with 0.44 of a layer, against the measured 0.5), and the mean absolute error was 0.18 eV (20% of the mean size) in rev-vdW-DF2, 0.33 (37%) in r²SCAN+rVV10, 0.18 (21%) in optB88-vdW and 0.27 (30%) in RPBE. These are too few for a pass.", "A lower arrangement may exist. A fragment that is no step's reactant has seldom had such a start.", "Of 161 random states and tops on covered faces, a search twice as long from another seed found one lower by over 0.1 eV for 29 (18%), by 1.12 eV at most, and only a higher one for 25. It found one for 1 of the 2 that had none.", "In 14 random cases with no spin in the narrower cells, VASP's r²SCAN+rVV10 gave the saddles' heights over their two ends within 0.008 eV of this program's on average (1.0% of their mean size), and 0.04 eV at worst."], "outcome": "The top is a saddle that was converged on DFT's forces, with a negative curvature along its mode. DFT relaxations from its two sides gave the structures before and after it. Those could stop at 0.05 eV/Å, so either may be a shelf and no true minimum. It's the highest point of a path of several stages, not all of which DFT followed.", "top_above_the_reactants_eV": {"covered": {"rev-vdW-DF2": 1.07, "r²SCAN+rVV10": 1.3, "optB88-vdW": 1.05, "RPBE": 0.99, "range": "0.31 eV, 28% of their mean size (0.25 eV without RPBE)"}, "clean": {"rev-vdW-DF2": 1.16, "r²SCAN+rVV10": 1.25, "optB88-vdW": 1.24, "RPBE": 1.4}}, "rates": {"about": "By transition-state theory, at kT/h over the highest in free energy of the top and the two sides, with no tunnelling, diffusion or count of equivalent paths. Where two fragments meet, a constant is per site, and is to be multiplied by both coverages. The adsorbate's atoms vibrate harmonically on a rigid slab, with imaginary modes and those under 50 cm⁻¹ raised to that, which understates the entropy of what is loosely bound. They leave out the layer's own vibrations and the entropy of its arrangements. The products apart have no energy here, so no rise to them is counted.", "°C": [200, 300, 400], "forward": {"rev-vdW-DF2_zero_point_change_to_the_top_eV": -0.05, "rev-vdW-DF2_prefactor_over_the_top_at_300_°C_per_s": "2.1e+13", "log10_rate_constant_per_s": {"rev-vdW-DF2": [2.3, 4.3, 5.7], "r²SCAN+rVV10": [-0.1, 2.3, 4.0], "optB88-vdW": [2.6, 4.5, 5.9], "RPBE": [3.2, 5.0, 6.3], "range": [3.3, 2.7, 2.3], "range_without_RPBE": [2.7, 2.2, 1.9]}}}, "in_rev-vdW-DF2": {"apart": {"Ni(Me-amd)2*": "Ni to 2 Al and 2 Ni; N to 1 Al (×4)", "H*": "H to 1 Al and 2 Ni"}, "along_the_path": {"before": {"eV_against_the_top_on_the_structures_mesh": -0.64, "parting_Ni1–N6_Å": 1.9, "forming_N6–H32_Å": 2.64, "bonded": "Ni to 2 Al and 2 Ni; N to 1 Al (×3); H to 2 Al and 1 Ni"}, "top": {"eV_against_the_top_on_the_structures_mesh": 0.0, "parting_Ni1–N6_Å": 1.96, "forming_N6–H32_Å": 1.46, "bonded": "Ni to 2 Al and 2 Ni; N to 1 Al (×3); H to 1 Ni"}, "after": {"eV_against_the_top_on_the_structures_mesh": -0.56, "parting_Ni1–N6_Å": 2.05, "forming_N6–H32_Å": 1.04, "bonded": "Ni to 2 Al and 2 Ni; N to 1 Al (×3)"}}, "at_the_top": {"bonds_to_the_slab_Å": {"Ni1–Al(s)": [2.39, 2.65], "Ni1–Ni(s)": [2.49, 2.51], "N12–Al(s)": [2.02], "N21–Al(s)": [2.02], "N27–Al(s)": [1.99], "H32–Ni(s)": [1.73]}, "own_bonds_Å": {"Ni1–N6": 1.96, "C2–N6": 1.47, "N6–C7": 1.38, "C7–C8": 1.51, "C7–N12": 1.33, "N12–C13": 1.46, "Ni1–N21": 2.07, "C17–N21": 1.48, "N21–C22": 1.38, "C22–C23": 1.51, "C22–N27": 1.33, "N27–C28": 1.47}, "bader_charge_e": -1.58, "bader_charges_e": {"Ni1": -0.04, "C2": 0.31, "N6": -1.07, "C7": 0.93, "C8": 0.02, "N12": -1.3, "C13": 0.33, "C17": 0.31, "N21": -1.29, "C22": 0.94, "C23": 0.01, "N27": -1.31, "C28": 0.32}, "work_function_eV": {"the_layer_alone": 4.53, "with_it": 3.15}, "wavenumbers_cm-1": "1017i 57 73 77 93 100 106 122 128 143 145 151 163 164 169 181 191 200 204 222 227 240 268 272 322 347 372 390 402 445 513 515 536 537 590 608 778 793 936 949 973 986 989 1012 1025 1070 1070 1073 1077 1091 1099 1109 1116 1126 1130 1152 1312 1322 1346 1350 1374 1375 1398 1400 1408 1411 1419 1424 1427 1428 1433 1435 1438 1440 1449 1455 1487 1492 2902 2906 2910 2914 2927 2938 2966 2968 2970 2973 2978 3002 3006 3008 3015 3026 3052 3076", "to_the_nearest_spectators_Å": ["H32–H(l) 2.03", "H29–H(l) 2.16", "H32–H(l) 2.26"], "structure_Å": "Ni1 0.00 0.00 1.45; C2 1.85 -1.57 3.04; H3 2.01 -2.46 3.66; H4 1.85 -0.67 3.68; H5 2.68 -1.48 2.33; N6 0.61 -1.68 2.25; C7 -0.55 -2.08 2.89; C8 -0.70 -1.85 4.37; H9 -0.01 -1.08 4.73; H10 -0.50 -2.78 4.93; H11 -1.73 -1.54 4.62; N12 -1.44 -2.76 2.18; C13 -2.66 -3.18 2.87; H14 -3.20 -3.90 2.24; H15 -2.45 -3.67 3.83; H16 -3.35 -2.33 3.03; C17 -2.22 1.46 2.76; H18 -2.58 2.37 3.26; H19 -3.01 1.13 2.07; H20 -2.08 0.66 3.51; N21 -0.99 1.74 1.98; C22 0.03 2.34 2.67; C23 0.10 2.18 4.18; H24 -0.19 3.13 4.67; H25 1.12 1.96 4.50; H26 -0.56 1.39 4.54; N27 0.94 3.09 2.06; C28 2.08 3.55 2.85; H29 2.75 4.14 2.22; H30 1.76 4.18 3.70; H31 2.68 2.70 3.24; H32 0.82 -2.72 1.24; Al(s) -1.26 1.81 -0.03; Al(s) 0.99 -1.32 -0.28; Ni(s) 1.12 1.08 -0.49; Ni(s) -1.53 -0.69 -0.42; Al(s) -1.29 -3.18 0.22; Al(s) 1.05 3.40 0.09; Ni(s) 1.24 -3.75 -0.08; H(l) 2.68 -3.33 0.70; H(l) 1.86 5.59 0.89; H(l) 1.09 -4.94 0.99"}}, "notes": ["Some of the clean face's values are from a cell of another width."], "doubts": ["Some of these results are doubtful; see the notes after them."], "notes_on_the_results": {"doubts": ["Past the top the new bond has formed, but the products are still joined. DFT didn't follow the rest of the way, so the barrier may be too low.", "On the clean face, past the top the new bond has formed, but the products are still joined. DFT didn't follow the rest of the way, so the barrier may be too low."]}, "run_times": ["a search for a fragment's layers with the learned potential PET-MAD (151 atoms): 2,914 s on 16 vCPUs (AMD EPYC).", "anneals by molecular dynamics, and relaxations with a learned potential, and not DFT (130 atoms): 34 s on one shared H100.", "relaxations with a learned potential, and not DFT (130 atoms): 1 s on one shared H100.", "rev-vdW-DF2 relaxation of a slab in our DFT code, 5 runs (130 atoms): 80 to 413 s each on 16 vCPUs (AMD EPYC, Intel Xeon).", "rev-vdW-DF2 single point on a slab in our DFT code, with a search for lower electronic states, 4 runs (130 to 162 atoms): 52 to 1,575 s each on 16 vCPUs (AMD EPYC, Intel Xeon).", "a search for a fragment's poses with the learned potential PET-MAD (143 atoms): 3,121 s on 16 vCPUs (AMD EPYC).", "a search for a step's saddles with the learned potential PET-MAD, 3 runs (144 to 162 atoms): 3,863 to 9,083 s each on 16 vCPUs (AMD EPYC).", "a search for a fragment's poses among spectators with the learned potential PET-MAD (161 atoms): 1,813 s on 16 vCPUs (Intel Xeon).", "rev-vdW-DF2 search for a saddle and its ends in our DFT code, with the learned potential PET-MAD choosing the steps, 3 runs (162 atoms): 407 to 10,477 s each on 16 vCPUs (AMD EPYC, Intel Xeon).", "r²SCAN+rVV10 single point on a slab in our DFT code, with a search for lower electronic states, 2 runs (130 to 162 atoms): 376 to 514 s each on 16 vCPUs (Intel Xeon).", "optB88-vdW single point on a slab in our DFT code, with a search for lower electronic states, 2 runs (130 to 162 atoms): 109 to 141 s each on 16 vCPUs (AMD EPYC, Intel Xeon).", "RPBE single point on a slab in our DFT code, with a search for lower electronic states, 2 runs (130 to 162 atoms): 45 to 97 s each on 16 vCPUs (AMD EPYC).", "rev-vdW-DF2 relaxation of a held top in our DFT code, with the learned potential PET-MAD choosing the steps (162 atoms): 252 s on 16 vCPUs (Intel Xeon).", "rev-vdW-DF2 force constants of an adsorbate by finite differences in our DFT code, 6 runs (162 atoms): 739 to 1,801 s each on 16 vCPUs (AMD EPYC, Intel Xeon)."]}